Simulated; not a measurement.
{"title": "PH₃(g) → PH₂* + H*, at two bonded surface atoms (bare In and bare Sb) on InSb(110)", "sort": "dissociative adsorption", "process": "epitaxy on InSb from the vapour, or its doping, pretreatment or contamination", "equation": "PH₃(g) → PH₂* + H*", "surface": "InSb(110): unreconstructed, and the face of cleavage rather than the usual one of growth. It is clean. The site is two bonded surface atoms (In and Sb), which are bare. In the equation, * marks a group on the surface.", "molecules": ["phosphine"], "series": [{"series": "dissociative adsorption, as the crystal changes (reaction: PH₃(g) → PH₂* + H*; face: (110); cover of the other sites: none; site: two bonded surface atoms)", "what_changes": "the crystal", "here": "InSb, at two bonded surface atoms (bare In and bare Sb)"}, {"series": "dissociative adsorption, as the reaction changes (crystal: InSb; face: (110); cover of the other sites: none; at two bonded surface atoms (bare In and bare Sb))", "what_changes": "the reaction", "here": "PH₃(g) → PH₂* + H*"}], "method": {"slab": "The slab has 5 atomic layers, and was built at the bulk's r²SCAN+rVV10 lattice constants. Its lowest layer is held, as is the underside's ending of H. The top's reconstruction and cover were chosen, and weren't tested against others. For this record DFT relaxed all but the 24 held atoms of the slab's 72 (In₃₀Sb₃₀H₁₂), in a periodic cell of 13.83 by 13.04 Å at 90° (1.80 nm²) that is 27.5 Å high.", "dft": "Plane-wave PAW DFT in our DFT code, with a cutoff of 510 eV (around which the plane waves fade out), a 2×2 mesh of k-points shifted from Γ by 0.5 and 0.5 of a step, Gaussian smearing of 0.02 eV and a dipole correction. Each gas is one molecule in a box, at the same cutoff. Structures were converged on r²SCAN+rVV10's own forces, to 0.03 eV/Å unless a doubt says otherwise, by our optimiser, in which a learned potential only chooses the next point. Each energy is then a single point with a search for lower electronic states, magnetic ones included. The values in HSE06-D3(BJ), rev-vdW-DF2, RPBE and ωB97M-V are such single points on r²SCAN+rVV10's structures, and not those methods' own minima or saddles. RPBE has no dispersion term, so can put a state that dispersion binds, as it does a large adsorbed molecule, far too high.", "search": "Paths were searched with the potential PET-MAD (PET-MAD-S 1.6, learned from r²SCAN without spin), with D3(BJ) added. From 2 choices of reacting atoms it relaxed 108 poses with the bonds half made, tried to climb from 16 of them to saddles, and drove the bonds from 10 other starts, and found 10 paths, repeats included. The choices were of these sorts: PH₂ goes to the In atom and H to the Sb atom; PH₂ goes to the Sb atom and H to the In atom. 5 of the lowest paths were then tried in DFT. The record gives one that runs downhill from the gas if there is one, and otherwise the lowest, preferring those without side reactions. Each saddle has a negative curvature in DFT, and was followed down on both sides. A lower path, or another reaction altogether, may exist. Any barrier between the gas and the path's start wasn't searched for in DFT.", "zero_point_terms": "They are harmonic, from the vibrations of 10 atoms at and around the reacting bonds, with all the others held. Each is for r²SCAN+rVV10's own states, and needn't suit a method whose value is between others.", "warnings": "The optimiser's points go through the program's interface for dynamics, which can warn of a trajectory's energy whenever the search jumps to an unrelated structure. A real change of electronic state at a given structure shows against its single point, and is then listed as a doubt."}, "known_errors": ["This sort of step missed our check against measurements. Against 3 measured activation energies of hydrides' and HCl's sticking on Si(001) and Ge(001), with zero-point terms added and the lowest of our mechanisms for each, r²SCAN+rVV10 was off by 0.33 eV on average (98% of their mean size), and too low in each. On the same structures the error was 0.26 eV (77%) in HSE06-D3(BJ), 0.21 eV (62%) in rev-vdW-DF2, 0.19 eV (57%) in RPBE. An apparent activation energy of sticking is only a rough measure of the saddle's energy from the gas.", "In 94 random steps of this kind, a second search with two to four times the tries found a path more than 0.1 eV lower, or one with no barrier, in 6, where barriers averaged 1.0 eV. Six slower ones hadn't ended, and neither search can find a mechanism that wasn't among its routes.", "On our structures, mostly of non-metals, VASP's single points repeated 133 of r²SCAN+rVV10's barriers to 0.008 eV on average (1% of their mean size), and 159 reaction energies to 0.012 eV (1%). A finer k-mesh moved such values by under 0.01 eV on average (under 1%), and by 0.17 eV at most.", "Energies are electronic ones, extrapolated to no smearing, with no zero-point, thermal or entropy terms and no spin–orbit coupling. They hold for this slab and coverage, and the slab's size wasn't varied for this case."], "reacting_bonds": {"site_and_mechanism": "PH₂ goes to the In atom and H to the Sb atom", "bonds_to_form": ["P73–In8", "H74–Sb4"], "bonds_to_break": ["P73–H74"]}, "outcome": "One saddle was found on the path.", "values": [{"quantity": "barrier", "definition": "The energy of the saddle less that of the path's start.", "eV": {"r²SCAN+rVV10": 1.49, "HSE06-D3(BJ)": 1.55, "rev-vdW-DF2": 1.45, "RPBE": 1.47, "ωB97M-V": 1.77}, "agreement": "The slab's 4 methods with dispersion span 0.32 eV, or 21% of r²SCAN+rVV10's value.", "zero_point_term_to_add_eV": {"r²SCAN+rVV10": -0.12}}, {"quantity": "saddle's energy from the gas", "definition": "The energy of the saddle less that of the reactants apart. It's negative where the saddle lies below the gas's level.", "eV": {"r²SCAN+rVV10": 0.83, "HSE06-D3(BJ)": 0.75, "rev-vdW-DF2": 0.92, "RPBE": 1.34, "ωB97M-V": 1.11}, "agreement": "The slab's 4 methods with dispersion agree on the sign, and span 0.36 eV, or 43% of r²SCAN+rVV10's value. RPBE, without dispersion, has the same sign as r²SCAN+rVV10.", "zero_point_term_to_add_eV": {"r²SCAN+rVV10": -0.06}}, {"quantity": "reverse barrier", "definition": "The energy of the saddle less that of the path's end.", "eV": {"r²SCAN+rVV10": 1.05, "HSE06-D3(BJ)": 1.13, "rev-vdW-DF2": 1.04, "RPBE": 1.1, "ωB97M-V": 1.38}, "agreement": "The slab's 4 methods with dispersion span 0.34 eV, or 32% of r²SCAN+rVV10's value.", "zero_point_term_to_add_eV": {"r²SCAN+rVV10": -0.05}}, {"quantity": "adsorption energy", "definition": "The energy of the path's start less that of the reactants apart. It's negative where the gas binds, before it reacts. Only places near the reacting sites were searched.", "eV": {"r²SCAN+rVV10": -0.66, "HSE06-D3(BJ)": -0.8, "rev-vdW-DF2": -0.53, "RPBE": -0.13, "ωB97M-V": -0.67}, "agreement": "The slab's 4 methods with dispersion agree on the sign, and span 0.27 eV, or 41% of r²SCAN+rVV10's value. RPBE, without dispersion, has the same sign as r²SCAN+rVV10.", "zero_point_term_to_add_eV": {"r²SCAN+rVV10": 0.06}}, {"quantity": "reaction energy", "definition": "The energy of the path's end less that of the reactants apart. It's negative where the step releases energy. The product is the minimum in which this path ends, and may not be the lowest.", "eV": {"r²SCAN+rVV10": -0.22, "HSE06-D3(BJ)": -0.37, "rev-vdW-DF2": -0.12, "RPBE": 0.24, "ωB97M-V": -0.27}, "agreement": "The slab's 4 methods with dispersion agree on the sign, and span 0.25 eV, or 114% of r²SCAN+rVV10's value. RPBE, without dispersion, has the opposite sign to r²SCAN+rVV10.", "zero_point_term_to_add_eV": {"r²SCAN+rVV10": -0.01}}], "rate_constants": {"about": "log₁₀ of rates in s⁻¹ over one saddle at one site, by harmonic transition-state theory. Each takes its method's energies, and r²SCAN+rVV10's quantum vibrations of the atoms that the zero-point terms cover, with those under 50 cm⁻¹ raised to that. The spread is that of the methods with dispersion. It isn't the whole error, since tunnelling, other paths, anharmonic motion and the other atoms' entropy are left out. None is given where a barrier is too low for the theory, or from a molecule that the method binds by under 3kT. They haven't been checked against measurements, and aren't rates of growth or etching.", "tables": [{"of": "From the gas over the saddle. It's for a free site and an ideal gas at 1 Torr, and holds while adsorbed molecules mostly desorb again. None is given where they would mostly fill the site.", "rates": [{"celsius": 300, "log10_per_second": {"r²SCAN+rVV10": -4.6, "HSE06-D3(BJ)": -3.9, "rev-vdW-DF2": -5.4, "RPBE": -9.1, "ωB97M-V": -7.0}, "spread_in_decades": 3.1}, {"celsius": 400, "log10_per_second": {"r²SCAN+rVV10": -3.5, "HSE06-D3(BJ)": -2.9, "rev-vdW-DF2": -4.2, "RPBE": -7.4, "ωB97M-V": -5.6}, "spread_in_decades": 2.7}, {"celsius": 500, "log10_per_second": {"r²SCAN+rVV10": -2.7, "HSE06-D3(BJ)": -2.2, "rev-vdW-DF2": -3.3, "RPBE": -6.0, "ωB97M-V": -4.5}, "spread_in_decades": 2.3}]}, {"of": "From the path's start over the saddle. The molecule can desorb instead, so this doesn't rank gases by how readily they react.", "rates": [{"celsius": 300, "log10_per_second": {"r²SCAN+rVV10": -0.1, "HSE06-D3(BJ)": -0.7, "rev-vdW-DF2": 0.2, "RPBE": null, "ωB97M-V": -2.6}, "spread_in_decades": 2.8}, {"celsius": 400, "log10_per_second": {"r²SCAN+rVV10": 1.7, "HSE06-D3(BJ)": 1.2, "rev-vdW-DF2": 2.0, "RPBE": null, "ωB97M-V": -0.4}, "spread_in_decades": 2.4}, {"celsius": 500, "log10_per_second": {"r²SCAN+rVV10": 3.0, "HSE06-D3(BJ)": 2.6, "rev-vdW-DF2": 3.3, "RPBE": null, "ωB97M-V": 1.2}, "spread_in_decades": 2.1}]}, {"of": "Backwards from the path's end over the saddle.", "rates": [{"celsius": 300, "log10_per_second": {"r²SCAN+rVV10": 3.3, "HSE06-D3(BJ)": 2.6, "rev-vdW-DF2": 3.3, "RPBE": 2.9, "ωB97M-V": 0.4}, "spread_in_decades": 2.9}, {"celsius": 400, "log10_per_second": {"r²SCAN+rVV10": 4.6, "HSE06-D3(BJ)": 4.1, "rev-vdW-DF2": 4.7, "RPBE": 4.3, "ωB97M-V": 2.2}, "spread_in_decades": 2.5}, {"celsius": 500, "log10_per_second": {"r²SCAN+rVV10": 5.6, "HSE06-D3(BJ)": 5.1, "rev-vdW-DF2": 5.6, "RPBE": 5.3, "ωB97M-V": 3.5}, "spread_in_decades": 2.1}]}]}, "states": {"about": "All of these are r²SCAN+rVV10's, unless a key names another method. An atom's number is its place in the cell, and a bonded neighbour is any atom within about 1.3 times the sum of the covalent radii, which at a saddle can be a mere contact. Energies count from the surface before the step, with any arriving gas far away. An imaginary wavenumber is from DFT's curvature along a direction that the optimiser's model gave, so its size is a lower limit. Stiff vibrations are the harmonic ones above 1300 cm⁻¹, of the atoms around the reacting bonds alone. A slab's gap and edges are those of the whole thin slab at its k-points, surface states and underside included, so they aren't the material's own. Those points omit Γ, so they can overstate even the slab's gap, and serve only to compare states. Where a molecule has no bound empty level, its LUMO is a state of its box. The dipole is the whole cell's, and is positive where its positive end is on top.", "in_order": [{"state": "the surface before the step", "is": "a minimum", "bonded_neighbours_Å": {"Sb4": "In7 2.81, In8 2.81, In16 2.84", "In8": "Sb20 2.80, Sb5 2.81, Sb4 2.81"}, "bader_charges_e": {"Sb4": -0.42, "In8": 0.47}, "gap_eV": {"r²SCAN+rVV10": 1.45, "HSE06-D3(BJ)": 1.76}, "band_edges_from_the_vacuum_eV": {"r²SCAN+rVV10": {"highest_filled": -5.04, "lowest_empty": -3.59}, "HSE06-D3(BJ)": {"highest_filled": -5.16, "lowest_empty": -3.4}}, "dipole_e_Å": 0.25}, {"state": "the arriving gas", "is": "a molecule of PH₃", "lengths_Å": {"P73–H74": 1.42}, "stiff_vibrations_per_cm": [2395, 2403, 2405], "bonded_neighbours_Å": {"P73": "H74 1.42, H75 1.42, H76 1.42", "H74": "P73 1.42"}, "bader_charges_e": {"P73": 1.52, "H74": -0.51}, "homo_lumo_gap_eV": {"r²SCAN+rVV10": 6.77, "HSE06-D3(BJ)": 6.92}}, {"state": "the path's start", "is": "a minimum", "energy_eV": -0.66, "lengths_Å": {"P73–In8": 2.76, "H74–Sb4": 4.43, "P73–H74": 1.41}, "stiff_vibrations_per_cm": [2398, 2432, 2448], "bonded_neighbours_Å": {"Sb4": "In7 2.80, In8 2.83, In16 2.83", "In8": "P73 2.76, Sb20 2.81, Sb4 2.83, Sb5 2.83", "P73": "H74 1.41, H76 1.41, H75 1.41, In8 2.76", "H74": "P73 1.41"}, "bader_charges_e": {"Sb4": -0.44, "In8": 0.53, "P73": 1.56, "H74": -0.49, "sum over the atoms from the gas": 0.09}, "gap_eV": {"r²SCAN+rVV10": 1.47, "HSE06-D3(BJ)": 1.78}, "dipole_e_Å": 0.58}, {"state": "the saddle", "is": "a saddle", "energy_eV": 0.83, "lengths_Å": {"P73–In8": 2.58, "H74–Sb4": 1.9, "P73–H74": 1.89}, "angles_deg": {"H74–P73–In8": 82, "P73–H74–Sb4": 122}, "imaginary_wavenumber_per_cm": 756, "stiff_vibrations_per_cm": [2318, 2420], "bonded_neighbours_Å": {"Sb4": "H74 1.90, In7 2.80, In16 2.83, In8 2.87", "In8": "P73 2.58, Sb20 2.78, Sb5 2.82, Sb4 2.87", "P73": "H75 1.41, H76 1.43, In8 2.58", "H74": "Sb4 1.90"}, "bader_charges_e": {"Sb4": -0.37, "In8": 0.58, "P73": 0.78, "H74": -0.08, "sum over the atoms from the gas": -0.3}, "gap_eV": {"r²SCAN+rVV10": 1.47, "HSE06-D3(BJ)": 1.78}, "dipole_e_Å": 0.27}, {"state": "the path's end", "is": "a minimum", "energy_eV": -0.22, "lengths_Å": {"P73–In8": 2.54, "H74–Sb4": 1.71, "P73–H74": 4.72}, "stiff_vibrations_per_cm": [1932, 2341, 2359], "bonded_neighbours_Å": {"Sb4": "H74 1.71, In7 2.83, In16 2.84, In8 2.95", "In8": "P73 2.54, Sb5 2.82, Sb20 2.85, Sb4 2.95", "P73": "H75 1.42, H76 1.42, In8 2.54", "H74": "Sb4 1.71"}, "bader_charges_e": {"Sb4": -0.09, "In8": 0.62, "P73": 0.71, "H74": -0.28, "sum over the atoms from the gas": -0.59}, "gap_eV": {"r²SCAN+rVV10": 1.49, "HSE06-D3(BJ)": 1.8}, "dipole_e_Å": 0.09}]}, "structures": {"about": "Positions in Å of the reacting groups and the atoms that hold them, with the vacuum along +z. The slab is periodic in its plane, so two bonded atoms may be printed a cell apart. The minima and saddles are r²SCAN+rVV10's.", "the path's start": "Sb4 2.30 4.55 16.94; Sb5 6.92 4.54 16.93; In7 0.00 5.92 16.11; In8 4.62 6.05 16.28; In16 2.31 3.21 14.44; Sb20 4.62 8.04 14.30; P73 4.71 7.72 18.47; H74 4.56 7.13 19.74; H75 3.79 8.78 18.60; H76 5.90 8.44 18.70", "the saddle": "Sb4 2.33 4.78 16.50; Sb5 6.89 4.56 16.94; In7 -0.14 6.02 16.04; In8 4.75 6.32 16.43; In16 2.31 2.97 14.32; Sb20 4.65 8.11 14.30; P73 3.77 6.70 18.79; H74 2.76 5.17 18.32; H75 2.74 7.63 18.54; H76 4.47 7.45 19.77", "the path's end": "Sb4 2.38 4.94 16.45; Sb5 6.93 4.48 16.97; In7 -0.21 6.00 16.08; In8 4.90 6.43 16.76; In16 2.32 3.12 14.26; Sb20 4.63 7.98 14.38; P73 4.56 7.69 18.93; H74 2.14 3.83 17.73; H75 3.81 8.73 18.31; H76 5.79 8.40 18.77"}, "run_times": ["relaxations with the learned potential PET-MAD and D3(BJ) (72 atoms): 26 s on 8 vCPUs (AMD EPYC).", "search for the step's paths with the learned potential PET-MAD and D3(BJ) (76 atoms): 622 s on 16 vCPUs (AMD EPYC).", "r²SCAN+rVV10 relaxation in our DFT code, with the learned potential PET-MAD choosing the steps, 4 runs (72 to 76 atoms): 95 to 422 s each on 16 vCPUs (AMD EPYC, Intel Xeon).", "r²SCAN+rVV10 single point in our DFT code, with a search for lower electronic states, 7 runs (72 to 76 atoms): 144 to 519 s each on 16 vCPUs (AMD EPYC, Intel Xeon).", "r²SCAN+rVV10 relaxation of a molecule in our DFT code, with the learned potential PET-MAD choosing the steps, 2 runs (4 atoms): 12 to 22 s each on 8 vCPUs (AMD EPYC).", "r²SCAN+rVV10 single point of a molecule in our DFT code, with a search for lower electronic states (4 atoms): 16 s on 8 vCPUs (AMD EPYC).", "r²SCAN+rVV10 search for saddles and their ends in our DFT code, with the learned potential PET-MAD choosing the steps (76 atoms): 1,487 s on 16 vCPUs (AMD EPYC).", "rev-vdW-DF2 single point of a molecule in our DFT code, with a search for lower electronic states (4 atoms): 9 s on 8 vCPUs (AMD EPYC).", "RPBE single point of a molecule in our DFT code, with a search for lower electronic states (4 atoms): 6 s on 8 vCPUs (AMD EPYC).", "HSE06-D3(BJ) single point of a molecule in our DFT code, with a search for lower electronic states (4 atoms): 10 s on 8 vCPUs (AMD EPYC).", "ωB97M-V single point of a molecule in our DFT code, with a search for lower electronic states (4 atoms): 29 s on 8 vCPUs (AMD EPYC).", "rev-vdW-DF2 single point in our DFT code, with a search for lower electronic states (72 atoms): 177 s on 16 vCPUs (Intel Xeon).", "RPBE single point in our DFT code, with a search for lower electronic states (72 atoms): 258 s on 16 vCPUs (Intel Xeon).", "HSE06-D3(BJ) single point in our DFT code, with a search for lower electronic states (72 atoms): 28 s on one H100.", "ωB97M-V single point in our DFT code, with a search for lower electronic states (72 atoms): 90 s on one H100.", "rev-vdW-DF2 single points on 3 structures in our DFT code, with a search for lower electronic states (76 atoms): 307 s on 16 vCPUs (AMD EPYC).", "RPBE single points on 3 structures in our DFT code, with a search for lower electronic states (76 atoms): 290 s on 16 vCPUs (AMD EPYC).", "HSE06-D3(BJ) single points on 3 structures in our DFT code, with a search for lower electronic states (76 atoms): 87 s on one H100.", "ωB97M-V single points on 3 structures in our DFT code, with a search for lower electronic states (76 atoms): 275 s on one H100.", "r²SCAN+rVV10 force constants by finite differences in our DFT code, 4 runs (72 to 76 atoms): 1,017 to 1,399 s each on 16 vCPUs (AMD EPYC, Intel Xeon).", "r²SCAN+rVV10 force constants by finite differences in our DFT code (4 atoms): 36 s on 8 vCPUs (AMD EPYC)."]}